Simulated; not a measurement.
{"formula": "InGaAs2", "space_group": "I-42d", "property": "point defect", "of": {"defect": "In vacancy"}, "method": {"name": "r²SCAN+rVV10 supercell at one k-point, searched from several starting structures in PBEsol, corrected for its size, and set against HSE06's band edges", "program": "VASP 6.6.1, with our DFT code for the band edges and the permittivity, and pydefect 0.10.1 for the correction", "known_error": "This sort of defect wasn't checked systematically, but donors' levels deeper than 0.1 eV were 0.4 eV from measured ones on average, and anion vacancies' 0.6 eV; formation energies were 0.5 eV off for Schottky and Frenkel pairs, nearly all in halides, and a like calculation of neutral oxygen vacancies was 0.8 eV off."}, "notes": ["At a charge of −1 or above, the vacancy's holes can bond the anions around it in many ways. So further starting structures brought those anions together, or moved one towards the empty site. The most promising new structures, if any, were also relaxed in r²SCAN+rVV10, and count where it finds them clearly lower. A still lower one isn't ruled out.", "The remaining notes are on the crystal's structure and ground state.", "Only estimates put some other structures of this formula higher, so one may still be lower. They rest partly on a stored DFT result in VASP's r²SCAN+rVV10, shifted by a fit to the scale of our DFT code's r²SCAN+rVV10, and partly on a structure that a learned potential relaxed, and DFT didn't."], "caution": "Some of these results are doubtful; see the notes after them.", "structure": {"cell": {"a": 5.875, "c": 11.654}, "sites": [["In", "4a", 0, 0, 0], ["Ga", "4b", 0, 0, 0.5], ["As", "8d", 0.2757, 0.25, 0.125]], "relaxed_in": "r²SCAN+rVV10", "starting_structure": "a calculated one from the Alexandria database"}, "values": {"host_band_gap_eV": 0.86, "stable_charges": [1, -3], "transition_levels": [{"charges": "+1/-3", "above_valence_band_eV": 0.52, "below_conduction_band_eV": 0.34}], "formation_energy_with_fermi_level_at_valence_band_top_eV": {"+1": 2.33, "-1": 3.5, "-3": 4.42}, "formation_energy_with_fermi_level_in_mid_gap_eV": 2.76, "growth_for_these_energies": {"favours_the_defect": "most", "chemical_potentials_from_elements_at_0_K_eV": {"In": -0.72}, "in_equilibrium_with": ["the phases into which the crystal would decompose, in its place", "elemental As", "solid InAs from the Materials Project"]}, "opposite_growth": {"chemical_potentials_from_elements_at_0_K_eV": {"In": 0.0}, "in_equilibrium_with": ["the phases into which the crystal would decompose, in its place", "elemental In"], "adds_to_formation_energy_eV": 0.72}}, "ground_state": {"method": "r²SCAN+rVV10", "program": "our DFT code", "energy_above_hull_meV_per_atom": 8, "magnetic_order": "none"}, "notes_on_the_results": {"notes": ["Charges from +1 to −3 were calculated, in a supercell of 48 atoms whose images lie 11.0 Å apart. There, at one mean-value k-point, away from Γ, VASP relaxed 16 defect structures with PBEsol, and then, with r²SCAN+rVV10, the best at each charge that the defect held. A relaxation stops, often at its first step in the second functional, once it is predicted to gain under 4 meV more in the first or 8 meV in the second, and that gain is counted. One that runs out of steps may have up to 50 meV left. The size correction (after Kumagai and Oba) uses a static permittivity of 13.8 to 13.9 by axis, from our DFT code's perturbation theory with r²SCAN. That functional gives this crystal a direct gap of only 0.53 eV, so the permittivity is a rough one, from a coarse k-mesh that avoids the points of high symmetry.", "Aligned by the mean electrostatic potential, HSE06's valence-band top lies 0.15 eV below r²SCAN+rVV10's, and its conduction-band bottom 0.21 eV above r²SCAN+rVV10's, whose gap is 0.50 eV with the supercell's settings. Unless it is said below, a deep level stays put while those edges move, so its depth changes by that edge's shift.", "The level (+1/−3) takes more than one electron at once (negative U), and there the charge 0 lies 0.33 eV higher by a hydrogen-like estimate, −1 lies 0.13 eV higher and −2 lies 0.31 eV higher by a hydrogen-like estimate.", "At a charge of −3, its 4 nearest As (at first 2.63 Å away) move about 0.35 Å inwards. At a charge of +1, one As atom nearby moves 2.6 Å, into the empty site, and then has 3 As at 2.49 to 2.54 Å.", "At a charge of −1 it or the atoms near it can rearrange, but the best such structure that was found misses being stable by 0.13 eV where it comes nearest: one As atom nearby moves 1.2 Å towards the site, and then has 1 Ga at 2.54 Å, 1 As at 2.66 Å and 1 In at 2.72 Å.", "These energies put the crystal 8 meV per atom above its competing phases of other formulas, which is within the functional's error, so it is taken as level with them, which narrows the chemical potentials' range or fixes them.", "The size correction reaches 1.9 eV, so the energy at a charge of −3 is less sure. At a charge of +1 it has in effect become As on In's site beside a vacancy of As. No barrier to that change was calculated, so a plain vacancy may persist, with other levels. Only the nearest neighbours are listed, so longer bonds may be left out.", "The remaining notes are on the crystal's structure and ground state.", "At its size, the gap in r²SCAN+rVV10 is typically 20 to 40% too narrow, by our tests, and can be under half the real one."]}, "run_times": {"this_property": ["Our DFT code, r²SCAN single point, 2 runs (8 atoms): 7 s (75 k-points) and 13 s (200 k-points) on 4 vCPUs (AMD EPYC).", "Our DFT code, r²SCAN single point with band energies, 3 runs (8 atoms): from 10 s (5×5×5 k-mesh, bands at 4 k-points) to 21 s (147 k-points, bands at 70 k-points) on 4 vCPUs (AMD EPYC), summing to 42 s.", "Our DFT code, HSE06 single point (8 atoms, 75 k-points): 31 s on 16 vCPUs (AMD EPYC).", "Our DFT code, r²SCAN DFPT permittivity and Born charges with their ground state (8 atoms, 75 k-points): 9.6 min on 4 vCPUs (AMD EPYC).", "Our DFT code, r²SCAN DFPT Γ-point phonons with their ground state (8 atoms, 75 k-points): 8.4 min on 16 vCPUs (AMD EPYC).", "pydefect, finite-size charge corrections, 17 runs: 2 to 3 s each on 4 vCPUs (AMD EPYC), summing to 39 s.", "Its runs, timed or not, include those on the perfect crystal, and any on an element, but not those behind its hull of competing phases."]}}